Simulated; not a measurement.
{"formula": "Ga2AlTe3", "space_group": "C2/m", "property": "electronic permittivity and Born charges", "method": {"name": "HSE06 perturbation theory, with the ions held, on the structure from r²SCAN+rVV10", "program": "dft", "known_error": "In our tests of HSE06 on 19 crystals without moments, the electronic permittivity was typically 2% from the measured one, and at worst 35% too low."}, "notes": ["The indices and the reflectance, at normal incidence, hold well below the gap and above the vibrations, and the polarisability is by Clausius and Mossotti's relation. A single permittivity is a mean over directions, and the single index and the reflectance follow from the mean electronic permittivity. The principal indices are listed lowest first, and the birefringence is their spread.", "Tensors have x along a and y in the plane of a and b, and a Born tensor is that of the atom at its site's listed position, with a row for each direction of the field. An element's sites are numbered in the structure's order.", "The structure's stability wasn't tested in HSE06.", "The values leave out spin–orbit coupling.", "The remaining notes are on the crystal's structure and ground state.", "The gap in r²SCAN+rVV10 is typically 20 to 30% too narrow, by our tests."], "caution": "Some of these results are doubtful; see the notes after them.", "structure": {"cell": {"a": 17.677, "b": 4.084, "c": 10.559, "beta": 104.22}, "sites": [["Ga", "4i", 0.1392, 0, 0.4196], ["Ga", "4i", 0.2412, 0, 0.3027], ["Al", "4i", 0.4349, 0, 0.9146], ["Te", "4i", 0.1576, 0, 0.0552], ["Te", "4i", 0.1597, 0, 0.6764], ["Te", "4i", 0.4568, 0, 0.6706]], "relaxed_in": "r²SCAN+rVV10", "starting_structure": "a calculated one from the Open Quantum Materials Database"}, "values": {"electronic_permittivity": 7.84, "refractive_index": 2.8, "principal_refractive_indices": [2.592, 2.867, 2.928], "birefringence": 0.336, "reflectance_below_the_gap": 0.224, "electronic_polarisability_Å3_per_formula_unit": 30.7, "electronic_permittivity_tensor": [[7.1, 0, 0.65], [0, 8.57, 0], [0.65, 0, 7.85]], "born_charges_e": [{"site": "Ga1", "mean": 1.68, "tensor": [[0.87, 0, 0.56], [0, 2.24, 0], [0.28, 0, 1.94]]}, {"site": "Ga2", "mean": 1.73, "tensor": [[1.21, 0, 0.55], [0, 2.37, 0], [0.73, 0, 1.6]]}, {"site": "Al", "mean": 1.6, "tensor": [[1.12, 0, 0.4], [0, 1.99, 0], [0.43, 0, 1.67]]}, {"site": "Te1", "mean": -1.7, "tensor": [[-1.25, 0, -0.5], [0, -2.02, 0], [-0.94, 0, -1.85]]}, {"site": "Te2", "mean": -1.6, "tensor": [[-0.96, 0, -0.38], [0, -2.28, 0], [-0.34, 0, -1.57]]}, {"site": "Te3", "mean": -1.7, "tensor": [[-0.99, 0, -0.63], [0, -2.3, 0], [-0.15, 0, -1.8]]}]}, "ground_state": {"method": "r²SCAN+rVV10", "program": "dft", "energy_above_hull_meV_per_atom": 11, "magnetic_order": "none"}, "notes_on_the_results": {"notes": ["Those differ slightly, which adds to the error of any difference between the runs, and can by itself fail a check.", "The field's first k-mesh was too coarse, so HSE06's response is from a finer one.", "Light that passes straight through the layers has indices of 2.867 and 2.928, which differ by 0.061.", "Where the gap without exact exchange is narrow or closed, as it is here, HSE06's electronic permittivity can be far off.", "The remaining notes are on the crystal's structure and ground state.", "The crystal lies 11 meV per atom above another structure of this formula, one from OQMD in space group C2/m too but with its atoms arranged differently."]}, "run_times": {"this_property": ["HSE06 single point (12 atoms, 24 k-points): 28 s on 16 vCPUs (Intel Xeon).", "HSE06 DFPT permittivity and Born charges with their ground state (12 atoms, 24 k-points): 21 min on 32 vCPUs (Intel Xeon).", "r²SCAN DFPT permittivity and Born charges with their ground state (12 atoms, 24 k-points): 1.9 min on 16 vCPUs (Intel Xeon).", "r²SCAN DFPT permittivity and Born charges with their ground state (12 atoms, 60 k-points, 400-point k-mesh for the density and further k-points of its own for the field's response): 90 s on 16 vCPUs (AMD EPYC).", "HSE06 DFPT permittivity and Born charges with their ground state (12 atoms, 108 k-points, further k-points of its own for the field's response): 22 min on 32 vCPUs (Intel Xeon).", "Together these used 24 vCPU-hours."]}}